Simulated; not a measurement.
{"formula": "CaY2Ni9", "space_group": "R3m", "property": "magnetic moments under pressure", "method": {"name": "r²SCAN, from cells of slightly less and more volume with the shape and atoms relaxed, at 0 K", "program": "dft", "known_error": "In our tests of r²SCAN on three strongly magnetic metals, the net moment's fall with pressure was within 12% of the measured one in two of them, but three times too small in YFe₂, and in 29 crystals whose d ln m/d ln V was 1 or more, another meta-GGA found no magnetic order in half, and typically differed by a factor of two in the rest."}, "caution": "The crystal's structure or ground state is in some doubt; see the notes after the results.", "structure": {"cell": {"a": 4.923, "c": 24.166}, "sites": [["Ca", "3a", 0, 0, 0], ["Y", "3a", 0, 0, 0.1383], ["Y", "3a", 0, 0, 0.2799], ["Ni", "3a", 0, 0, 0.4725], ["Ni", "3a", 0, 0, 0.6396], ["Ni", "3a", 0, 0, 0.8067], ["Ni", "9b", 0.1664, 0.8336, 0.5536], ["Ni", "9b", 0.1668, 0.8332, 0.3923]], "relaxed_in": "r²SCAN", "starting_structure": "a guess, made by putting other elements into another crystal's structure, and relaxing or resizing it with learned potentials"}, "values": {"log_moment_slope_with_log_volume": 1.94, "hydrostatic_bulk_modulus_GPa": 135}, "ground_state": {"method": "r²SCAN", "program": "dft", "energy_above_hull_meV_per_atom": 6, "magnetic_order": "ferromagnetic", "kind_of_order_is_decided_in_this_method": false}, "notes_on_the_results": {"notes": ["With 2% less and more volume (steps of 0.02 in ln V), and the shape and atoms relaxed, in the same magnetic order, the pressure changes by +2.82 and −2.58 GPa, which is a bulk modulus of 135 GPa. Each 1% of volume changes a by 0.33% and c by 0.34%.", "The integral of the spin density's size, which is 0.32 μB per atom, changes by −3.85% when squeezed and by +3.92% when stretched, so d ln m/d ln V is 1.94. The net moment changes by −0.070 and +0.070 μB per formula unit.", "The remaining notes are on the crystal's structure and ground state.", "Learned potentials relaxed some other structures of this formula and put them higher, and DFT didn't calculate them, so one may still be lower.", "The magnetic order is undecided, since the lowest states are too close to rank with confidence. DFT often gives a metal weak moments that the real one lacks, so this one's may not be real."]}, "run_times": {"this_property": ["r²SCAN relaxation in a fixed cell, 5 runs (12 atoms, 500 k-points, spin-polarised): from 31 s (1 step) to 94 s (4 steps) on 16 vCPUs, summing to 4.4 min."]}}